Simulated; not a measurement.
{"title": "Later ligand exchange, on amorphous SiO₂ with 4.1 OH per nm²: first Pd(hfac)₂ binds at O–H and loses hfac as Hhfac; and in this step the grafted group loses hfac as Hhfac to another O–H", "sort": "later ligand exchange", "process": "Steps of this sort occur in a precursor's half-cycle of atomic layer deposition. These molecules and this surface are one of many combinations that were calculated for comparison, and need not be a working process.", "equation": "O–H* + O–Pd(hfac)* → (O)₂Pd* + Hhfac", "notation": "A star marks what is bound to the surface. The atoms before a grafted atom count the surface's hydrogens that its ligands have taken, and it may be bonded to more. hfac is hexafluoroacetylacetonato.", "surface": "amorphous SiO₂ with 4.1 OH per nm², carrying the product of O–H* + Pd(hfac)₂ → O–Pd(hfac)* + Hhfac. Its Pd atom is bonded to one O and one OH of the face's own", "molecules": ["Pd(hfac)₂, bis(hexafluoroacetylacetonato)palladium", "Hhfac, hexafluoroacetylacetone (enol)"], "series": [{"series": "on amorphous SiO₂ with 4.1 OH per nm²: first M(hfac)₂ binds at O–H and loses hfac as Hhfac; and in this step the grafted group loses hfac as Hhfac to another O–H", "what_changes": "the central atom M", "here": "Pd"}, {"series": "on amorphous SiO₂ with 4.1 OH per nm²: first PdL₂ binds at O–H and loses L as HL; and in this step the grafted group loses L as HL to another O–H", "what_changes": "the ligand L", "here": "hfac"}], "method": {"slab": "The slab was cut from a glass that the learned potential PET-MAD-S 1.6 quenched from the melt, and that r²SCAN+rVV10 relaxed to zero stress. Its lower part is held, and the cut bonds there are capped with H or OH. That potential chose which silanols to condense, and annealed the top, and r²SCAN+rVV10 then chose among several forms. This is one patch of 1.5 nm² of one glass, whose sites differ from each other and from other patches'. It has strained small rings, and hollows about 5 Å deep. The first exchange was kept to silanols with another Si's within 3.2 Å, so that a second is in reach. For this record DFT relaxed all but the 34 held atoms of the slab's 115 (PdSi₂₉C₅H₁₂O₆₂F₆), in a periodic cell of 12.05 by 12.04 Å at 91° (1.45 nm²) that is 27.5 Å high. Any DFT that went into making the slab beforehand, as for its lattice constants, was done in our DFT code, another plane-wave PAW code.", "dft": "Plane-wave PAW DFT in VASP 6.6.1, with a cutoff of 500 eV, the Γ point alone, Gaussian smearing of 0.01 eV and a dipole correction. Each gas is one molecule in a box, at the same cutoff. The PAW datasets are VASP's C_GW_new, F_GW_new, H_GW, O_GW_new, Pd_sv_GW and Si, whose projectors are applied in real space on slabs. Structures were converged on r²SCAN+rVV10's own forces, to 0.03 eV/Å unless a doubt says otherwise, by our optimiser, in which a learned potential only chooses the next point, or for some of this step's minima by a preconditioned L-BFGS on DFT's forces alone. Each energy is then a single point from a fresh start, with its total moment held at a whole number. Where a closed shell on a slab had orbitals that polarise easily, or a narrow gap, a start with opposed moments was tried too, and a triplet if that won, if the gap was narrow or, in r²SCAN+rVV10, if one atom had filled and empty levels close together. A molecule with a small gap was tried at other total moments. Other methods began from r²SCAN+rVV10's moments, and on a slab kept an open shell's total. The lowest state is given, and that search can miss a lower one. The values in HSE06-D3(BJ), rev-vdW-DF2 and RPBE are such single points on r²SCAN+rVV10's structures, and not those methods' own minima or saddles. RPBE has no dispersion term, so can put a state that dispersion binds, as it does a large adsorbed molecule, far too high. Short launches in RPBE start each run, seed its spins, and print the charges of r²SCAN+rVV10's orbitals, which they then hold still. Their energies and forces, of which VASP can warn, aren't used.", "search": "Paths were searched with the potential PET-MAD (PET-MAD-S 1.6, learned from r²SCAN without spin), with D3(BJ) added. From 10 choices of reacting atoms it relaxed 279 poses with the bonds half made, tried to climb from 35 of them to saddles, and drove the bonds from 20 other starts, and found 26 paths, repeats included. The choices were of these sorts: at an OH bonded to one Pd and one Si, with that group's own hydrogen; at an OH bonded to one Si, with that group's own hydrogen; at an OH bonded to one Pd and one Si, with the proton of a neighbour, an OH bonded to one Si. A second learned potential made 192 further searches for saddles. The path that is given began as the second potential's proposal. 9 of the lowest paths were then tried in DFT. The record gives one that runs downhill from the gas if there is one, and otherwise the lowest, preferring those without side reactions. Each saddle has a negative curvature in DFT, and was followed down on both sides. A lower path, or another reaction altogether, may exist. For the product, DFT also began from a like step's form, with this step's elements put in and relaxed on a learned potential.", "clusters": "A value “on a cluster” is the slab's in HSE06-D3(BJ), plus the named method's less HSE06-D3(BJ)'s on C5H6F6O5PdSi, which is cut from each structure around the reacting atoms, with H on its 3 cut bonds. A gas is its own cluster. Those runs are PySCF's, all-electron and scalar-relativistic (X2C), with density fitting and no counterpoise correction. The functionals are in x2c-TZVPPall with added diffuse functions, and the VV10 and rVV10 terms are evaluated on densities that were converged without them. Whatever the cluster leaves out, such as most of a molecule's binding by dispersion, stays the hybrid's. As a test of the cut, the change from r²SCAN+rVV10 to HSE06-D3(BJ) in the barrier differs by 0.01 eV between cluster and slab, or 0% of that value. In six other cases, ωB97M-V's values on a cluster lay a mean 0.07 eV (6%) from its values on the whole slab in our DFT code, mostly binding more, and 0.19 eV (25%) for one adsorption.", "zero_point_terms": "They are harmonic, from the vibrations of 11 atoms at and around the reacting bonds, with all the others held. Each is for r²SCAN+rVV10's own states, and needn't suit a method whose value is between others. None is given for a value whose free molecule isn't wholly among those atoms. DFT's are from central differences of 0.03 Å, which soften the turning of an X–H, so that a free H₂'s or HF's reads up to about 200i cm⁻¹. "}, "known_errors": ["This sort of step missed our check against measurements. Against 4 measured apparent activation energies, of silanes with silica's OH and of water with Al–CH₃, with zero-point terms added, r²SCAN+rVV10 was off by 0.27 eV on average (31% of their mean size), and too low in 2. On the same structures the error was 0.26 eV (30%) in HSE06-D3(BJ), 0.28 eV (33%) in rev-vdW-DF2, 0.48 eV (56%) in RPBE. Of 5 differences over 0.3 eV between those cases, r²SCAN+rVV10 had the right sign in 3, and was off by 0.45 eV (55%) on average. One reference was measured in supercritical CO₂, and one is our slope through two measured rates. No barrier of a metal precursor, or on a nitride, was checked. As a rough test of energies, one molecule's ligand exchanges in r²SCAN+rVV10 released this share of a whole cycle's measured heat, which includes the film's condensation: 72% for Al₂O₃. These checks, and any counts of repeated searches, are from calculations in our DFT code, another code. On our DFT code's structures for 81 cases, VASP's barriers and energies differed from that code's by a mean 0.016 eV in r²SCAN+rVV10 (1.4% of their mean size), by 0.009 eV or less in HSE06-D3(BJ) and RPBE (under 1%), and by 0.031 eV in rev-vdW-DF2 (3%). In the 38 quickest of 64 cases that were repeated whole, r²SCAN+rVV10's values differed by a median 0.013 eV (1%). But three of those searches ended with another path or site, and had values up to fourfold, or 1.5 eV, apart.", "In 97 random steps of this kind, searched with one potential, a second search with twice the tries found a path more than 0.1 eV lower, or one with no barrier, in 16, where barriers averaged 0.9 eV. Three slower ones hadn't ended, and neither search can find a mechanism that wasn't among its routes.", "In our DFT code, a finer k-mesh moved barriers and reaction energies by under 0.01 eV on average (under 1%), and by 0.17 eV at most.", "Energies are electronic ones, extrapolated to no smearing, with no zero-point, thermal or entropy terms and no spin–orbit coupling. They hold for this slab and coverage, and the slab's size wasn't varied for this case."], "doubts": ["Some of these results are doubtful; see the notes after them."], "reacting_bonds": {"site_and_mechanism": "at an OH bonded to one Si, with that group's own hydrogen", "bonds_to_form": ["H95–O107", "Pd101–O94"], "bonds_to_break": ["O94–H95"], "bonds_free_to_break_or_stay": ["Pd101–O107", "Pd101–O114"]}, "outcome": "One saddle was found on the path. The path's largest rise is from the path's start to the products apart.", "values": [{"quantity": "barrier", "definition": "The energy of the saddle less that of the path's start. In RPBE, another of the path's saddles or minima gives a larger value, which is the one given.", "eV": {"r²SCAN+rVV10": 1.39, "HSE06-D3(BJ)": 1.45, "rev-vdW-DF2": 1.34, "RPBE": 1.7, "ωB97M-V on a cluster": 1.46}, "agreement": "The slab's 3 methods with dispersion span 0.11 eV, or 8% of r²SCAN+rVV10's value.", "zero_point_term_to_add_eV": {"r²SCAN+rVV10": -0.08}}, {"quantity": "reverse barrier", "definition": "The energy of the saddle less that of the path's end.", "eV": {"r²SCAN+rVV10": 0.08, "HSE06-D3(BJ)": 0.08, "rev-vdW-DF2": 0.07, "RPBE": 0.12, "ωB97M-V on a cluster": 0.11}, "agreement": "The slab's 3 methods with dispersion span 0.01 eV.", "zero_point_term_to_add_eV": {"r²SCAN+rVV10": -0.09}}, {"quantity": "largest rise", "definition": "Each method's own largest rise from one state to a later one, between the reactants and the products, among the states that it calculated. In r²SCAN+rVV10 it's from the path's start to the products apart.", "eV": {"r²SCAN+rVV10": 3.59, "HSE06-D3(BJ)": 3.34, "rev-vdW-DF2": 3.27, "RPBE": 2.09, "ωB97M-V on a cluster": 3.36}, "agreement": "The slab's 3 methods with dispersion span 0.32 eV, or 9% of r²SCAN+rVV10's value."}, {"quantity": "reaction energy", "definition": "The energy of the products apart less that of the surface before the step. It's negative where the step releases energy. The surface after was relaxed from this path's end, and may not be in its lowest form.", "eV": {"r²SCAN+rVV10": 3.5, "HSE06-D3(BJ)": 3.29, "rev-vdW-DF2": 3.2, "RPBE": 2.09, "ωB97M-V on a cluster": 3.35}, "agreement": "The slab's 3 methods with dispersion agree on the sign, and span 0.30 eV, or 9% of r²SCAN+rVV10's value. RPBE, without dispersion, has the same sign as r²SCAN+rVV10."}, {"quantity": "reaction energy to the lowest product found", "definition": "The same equation's energy, to the lowest product found, which DFT relaxed from a form that this or a like step had reached. This case's series take this value. Its route or site, before it relaxed: with another silanol as the second anchor, and two more OH on the Pd. In it O99 is bonded to Si79 and Pd101; Pd101 is bonded to O98, O99, O96 and O92.", "eV": {"r²SCAN+rVV10": 2.33, "HSE06-D3(BJ)": 2.22, "rev-vdW-DF2": 2.13, "RPBE": 1.42}, "agreement": "The slab's 3 methods with dispersion agree on the sign, and span 0.20 eV, or 9% of r²SCAN+rVV10's value. RPBE, without dispersion, has the same sign as r²SCAN+rVV10."}, {"quantity": "reaction energy before anything leaves", "definition": "The energy of the path's end less that of the surface before the step.", "eV": {"r²SCAN+rVV10": 1.22, "HSE06-D3(BJ)": 1.32, "rev-vdW-DF2": 1.2, "RPBE": 1.58, "ωB97M-V on a cluster": 1.34}, "agreement": "The slab's 3 methods with dispersion agree on the sign, and span 0.12 eV, or 10% of r²SCAN+rVV10's value. RPBE, without dispersion, has the same sign as r²SCAN+rVV10.", "zero_point_term_to_add_eV": {"r²SCAN+rVV10": 0.0}}, {"quantity": "desorption energy of what leaves", "definition": "The energy of the products apart less that of the path's end. It includes the surface's relaxation afterwards, and no barrier to it was searched for.", "eV": {"r²SCAN+rVV10": 2.28, "HSE06-D3(BJ)": 1.97, "rev-vdW-DF2": 2.01, "RPBE": 0.52, "ωB97M-V on a cluster": 2.01}, "agreement": "The slab's 3 methods with dispersion agree on the sign, and span 0.31 eV, or 14% of r²SCAN+rVV10's value. RPBE, without dispersion, has the same sign as r²SCAN+rVV10."}], "rate_constants": {"about": "log₁₀ of rates in s⁻¹ over one saddle at one site, by harmonic transition-state theory. Each takes its method's energies, and r²SCAN+rVV10's quantum vibrations of the atoms that the zero-point terms cover, with those under 50 cm⁻¹ raised to that. The spread is that of the methods with dispersion. It isn't the whole error, since tunnelling, other paths, anharmonic motion and the other atoms' entropy are left out. None is given where a barrier is too low for the theory, or from a molecule that the method binds by under 3kT. They haven't been checked against measurements, and aren't rates of growth or etching.", "tables": [{"of": "From the path's start over the saddle. The products lie above this saddle, so the whole step can be far slower.", "rates": [{"celsius": 100, "log10_per_second": {"r²SCAN+rVV10": -5.1, "HSE06-D3(BJ)": -5.8, "rev-vdW-DF2": -4.3, "RPBE": -8.9, "ωB97M-V on a cluster": -6.0}, "spread_in_decades": 1.7}, {"celsius": 200, "log10_per_second": {"r²SCAN+rVV10": -1.3, "HSE06-D3(BJ)": -1.9, "rev-vdW-DF2": -0.7, "RPBE": -4.3, "ωB97M-V on a cluster": -2.0}, "spread_in_decades": 1.3}, {"celsius": 300, "log10_per_second": {"r²SCAN+rVV10": 1.2, "HSE06-D3(BJ)": 0.7, "rev-vdW-DF2": 1.7, "RPBE": -1.3, "ωB97M-V on a cluster": 0.6}, "spread_in_decades": 1.1}, {"celsius": 400, "log10_per_second": {"r²SCAN+rVV10": 2.9, "HSE06-D3(BJ)": 2.5, "rev-vdW-DF2": 3.3, "RPBE": 0.8, "ωB97M-V on a cluster": 2.4}, "spread_in_decades": 0.9}]}]}, "notes": ["HSE06-D3(BJ)'s exact exchange is on VASP's coarser grid (PRECFOCK = Fast). "], "states": {"about": "All of these are r²SCAN+rVV10's, unless a key names another method. An atom's number is its place in the cell, and a bonded neighbour is any atom within about 1.3 times the sum of the covalent radii, which at a saddle can be a mere contact. Energies count from the surface before the step, with any arriving gas far away. An imaginary wavenumber is from DFT's curvature along a direction that the optimiser's model gave, so its size is roughly a lower limit. Stiff vibrations are the harmonic ones above 1300 cm⁻¹, of the atoms around the reacting bonds alone. A slab's gap and edges are those of the whole thin slab at its k-points, surface states and underside included, so they aren't the material's own. Where a molecule has no bound empty level, its LUMO is a state of its box. The dipole is the whole cell's, and is positive where its positive end is on top. Bader's charges are from VASP's smooth valence density, in basins that critic2 found, and in tests lay up to 0.23 e from those of our DFT code (about 6% of Si's, and 10% of H's). ", "in_order": [{"state": "the surface before the step", "is": "a minimum", "energy_eV": 0.0, "lengths_Å": {"H95–O107": 3.59, "Pd101–O94": 3.57, "O94–H95": 0.98, "Pd101–O107": 1.97, "Pd101–O114": 1.97}, "stiff_vibrations_per_cm": [1475, 1585, 3464, 3605], "bonded_neighbours_Å": {"O94": "H95 0.98, Si72 1.58", "H95": "O94 0.98", "Pd101": "O107 1.97, O114 1.97, O98 1.98, O96 2.06", "O107": "C106 1.26, Pd101 1.97", "O114": "C109 1.27, Pd101 1.97"}, "bader_charges_e": {"O94": -1.52, "H95": 0.73, "Pd101": 1.01, "O107": -1.07, "O114": -1.06}, "gap_eV": {"r²SCAN+rVV10": 2.72, "HSE06-D3(BJ)": 3.99}, "band_edges_from_the_vacuum_eV": {"r²SCAN+rVV10": {"highest_filled": -6.66, "lowest_empty": -3.94}, "HSE06-D3(BJ)": {"highest_filled": -7.55, "lowest_empty": -3.56}}, "dipole_e_Å": -0.51}, {"state": "the path's start", "is": "a minimum", "energy_eV": -0.09, "lengths_Å": {"H95–O107": 2.43, "Pd101–O94": 2.11, "O94–H95": 0.97, "Pd101–O107": 1.97, "Pd101–O114": 1.96}, "stiff_vibrations_per_cm": [1458, 1570, 2774, 3730], "bonded_neighbours_Å": {"O94": "H95 0.97, Si72 1.68, Pd101 2.11", "H95": "O94 0.97", "Pd101": "O114 1.96, O107 1.97, O98 2.00, O94 2.11", "O107": "C106 1.27, Pd101 1.97", "O114": "C109 1.26, Pd101 1.96"}, "bader_charges_e": {"O94": -1.42, "H95": 0.71, "Pd101": 1.0, "O107": -1.09, "O114": -1.05}, "gap_eV": {"r²SCAN+rVV10": 2.67, "HSE06-D3(BJ)": 4.1}, "dipole_e_Å": -0.35, "other_bonds_since_the_reactants": "O96–Pd101 parted"}, {"state": "the saddle", "is": "a saddle", "energy_eV": 1.3, "lengths_Å": {"H95–O107": 1.06, "Pd101–O94": 2.0, "O94–H95": 1.56, "Pd101–O107": 2.02, "Pd101–O114": 2.01}, "angles_deg": {"O94–H95–O107": 127, "Pd101–O107–H95": 85, "H95–O94–Pd101": 75, "O107–Pd101–O94": 72, "O114–Pd101–O94": 165}, "imaginary_wavenumber_per_cm": 442, "stiff_vibrations_per_cm": [1385, 1577, 2403, 3211], "bonded_neighbours_Å": {"O94": "Si72 1.62, Pd101 2.00", "H95": "O107 1.06", "Pd101": "O98 1.98, O94 2.00, O114 2.01, O107 2.02", "O107": "H95 1.06, C106 1.33, Pd101 2.02", "O114": "C109 1.25, Pd101 2.01"}, "bader_charges_e": {"O94": -1.34, "H95": 0.71, "Pd101": 0.98, "O107": -1.19, "O114": -1.06}, "gap_eV": {"r²SCAN+rVV10": 2.03, "HSE06-D3(BJ)": 3.31}, "dipole_e_Å": -0.19, "other_bonds_since_the_reactants": "O96–Pd101 parted"}, {"state": "the path's end", "is": "a minimum", "energy_eV": 1.22, "lengths_Å": {"H95–O107": 0.98, "Pd101–O94": 1.95, "O94–H95": 2.25, "Pd101–O107": 2.04, "Pd101–O114": 2.01}, "stiff_vibrations_per_cm": [1415, 1591, 3313, 3506], "bonded_neighbours_Å": {"O94": "Si72 1.61, Pd101 1.95", "H95": "O107 0.98", "Pd101": "O94 1.95, O98 1.98, O114 2.01, O107 2.04", "O107": "H95 0.98, C106 1.34, Pd101 2.04", "O114": "C109 1.24, Pd101 2.01"}, "bader_charges_e": {"O94": -1.33, "H95": 0.72, "Pd101": 1.0, "O107": -1.19, "O114": -1.07}, "gap_eV": {"r²SCAN+rVV10": 1.76, "HSE06-D3(BJ)": 2.92}, "dipole_e_Å": -0.08, "other_bonds_since_the_reactants": "O96–Pd101 parted"}, {"state": "the surface after the step", "is": "a minimum", "lengths_Å": {"Pd101–O94": 1.89}, "stiff_vibrations_per_cm": [3511], "bonded_neighbours_Å": {"O94": "Si72 1.63, Pd101 1.89", "Pd101": "O94 1.89, O98 1.93"}, "bader_charges_e": {"O94": -1.19, "Pd101": 0.88}, "gap_eV": {"r²SCAN+rVV10": 1.19, "HSE06-D3(BJ)": 2.8}, "band_edges_from_the_vacuum_eV": {"r²SCAN+rVV10": {"highest_filled": -6.93, "lowest_empty": -5.74}, "HSE06-D3(BJ)": {"highest_filled": -7.98, "lowest_empty": -5.18}}, "dipole_e_Å": -0.25, "other_bonds_since_the_reactants": "O96–Pd101 parted"}, {"state": "the leaving gas", "is": "a molecule of C₅H₂O₂F₆", "lengths_Å": {"H95–O107": 1.02}, "stiff_vibrations_per_cm": [1381, 1554, 1651, 2739], "bonded_neighbours_Å": {"H95": "O107 1.02", "O107": "H95 1.02, C106 1.30", "O114": "C109 1.24"}, "bader_charges_e": {"H95": 0.7, "O107": -1.2, "O114": -1.13}, "homo_lumo_gap_eV": {"r²SCAN+rVV10": 3.69, "HSE06-D3(BJ)": 4.59}}]}, "structures": {"about": "Positions in Å of the reacting groups and the atoms that hold them, with the vacuum along +z. The slab is periodic in its plane, so two bonded atoms may be printed a cell apart. The minima and saddles are r²SCAN+rVV10's.", "the path's start": "Si72 8.60 5.77 14.57; O94 7.37 5.95 15.69; H95 6.88 6.78 15.74; O98 7.43 2.97 16.00; Pd101 6.03 4.39 16.18; F102 3.14 7.97 16.85; C103 2.96 6.88 17.61; F104 1.65 6.72 17.80; F105 3.53 7.12 18.80; C106 3.62 5.65 16.98; O107 4.81 5.88 16.61; C108 2.91 4.46 16.94; C109 3.50 3.23 16.63; C110 2.58 2.01 16.48; F111 1.55 2.08 17.34; F112 3.22 0.87 16.68; F113 2.07 2.00 15.23; O114 4.72 2.96 16.43; H115 1.85 4.48 17.17", "the saddle": "Si72 8.52 5.80 14.61; O94 7.29 5.97 15.65; H95 5.86 6.60 15.71; O98 7.35 2.96 16.02; Pd101 6.04 4.41 15.74; F102 4.34 8.44 16.54; C103 3.67 7.46 17.12; F104 2.39 7.78 17.22; F105 4.16 7.30 18.36; C106 3.87 6.15 16.37; O107 4.94 6.10 15.59; C108 3.03 5.09 16.52; C109 3.32 3.74 16.15; C110 2.12 2.76 16.13; F111 1.40 2.90 17.26; F112 2.52 1.50 16.03; F113 1.32 3.05 15.09; O114 4.42 3.22 15.91; H115 2.06 5.28 16.98", "the path's end": "Si72 8.55 5.75 14.60; O94 7.38 5.92 15.68; H95 5.41 6.95 16.00; O98 7.33 3.01 16.00; Pd101 6.04 4.51 15.83; F102 4.07 8.43 16.83; C103 3.36 7.40 17.32; F104 2.07 7.70 17.30; F105 3.74 7.22 18.59; C106 3.67 6.13 16.54; O107 4.84 6.16 15.88; C108 2.90 5.03 16.58; C109 3.30 3.71 16.17; C110 2.16 2.67 16.08; F111 1.47 2.66 17.23; F112 2.63 1.45 15.85; F113 1.32 3.01 15.09; O114 4.44 3.29 15.96; H115 1.89 5.15 16.98"}, "notes_on_the_results": {"doubts": ["The step draws O98 and O94, which are to hold Pd101, from 4.9 to 3.0 Å apart. Its energies include any strain of that, and may be far lower at a closer pair.", "This path's product lies 1.2 eV above the lowest that was found in r²SCAN+rVV10, so the rise to it is this path's alone, and the step's may be far lower."]}, "run_times": ["search for the lowest product with the learned potential PET-MAD and D3(BJ), 2 runs (115 to 130 atoms): 451 to 696 s each on 16 vCPUs (Intel Xeon).", "first guesses at the step's saddles with the learned potential PET-MAD and D3(BJ), 2 runs (115 to 130 atoms): 792 to 985 s each on 16 vCPUs (AMD EPYC).", "relaxations with a learned potential, and not DFT, 2 runs (100 to 115 atoms): 17 to 70 s each on one shared H100.", "checks of the proposed structures with the learned potential PET-MAD and D3(BJ), 3 runs (115 to 130 atoms): 110 to 204 s each on 8 vCPUs (AMD EPYC, Intel Xeon).", "search for the step's paths with the learned potential PET-MAD and D3(BJ) (115 atoms): 4,125 s on 16 vCPUs (Intel Xeon).", "searches for saddles and their ends with a learned potential, and not DFT, 3 runs (115 atoms): 18 to 267 s each on one shared H100.", "single points of a molecule or a capped cluster in HSE06-D3(BJ), ωB97M-V, r²SCAN+rVV10, in a triple-zeta basis, in PySCF, 4 runs (24 atoms): 250 to 369 s each on 32 vCPUs (AMD EPYC, Intel Xeon).", "single points of a molecule or a capped cluster in HSE06-D3(BJ), ωB97M-V, r²SCAN+rVV10, in a triple-zeta basis, in PySCF (9 atoms): 65 s on 8 vCPUs (Intel Xeon).", "single points of a molecule or a capped cluster in HSE06-D3(BJ), ωB97M-V, r²SCAN+rVV10, in a triple-zeta basis, in PySCF (15 atoms): 110 s on 16 vCPUs (Intel Xeon)."]}